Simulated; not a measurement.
{"formula": "AgInTe2", "space_group": "I-42d", "property": "a calculation that gave no result", "of": "the gap in a hybrid that is tuned to an exact condition in this crystal", "method": {"name": "an optimally tuned hybrid, starting from the crystal as relaxed in r²SCAN+rVV10", "program": "our DFT code", "in_general": "It is a PBE-based variant of Wing et al.'s hybrid (arXiv:2012.03278). Exact exchange has a share 1/ε∞ at long range. At short range it is tuned until removing an electron from a valence Wannier function costs its level's depth. Elements beyond Ni bring spin–orbit coupling. On 16 simple solids' measured cells, ours missed measured gaps by 0.13 eV on average, 0.4 at worst, allowing for omitted zero-point motion. Quantum ESPRESSO's patched development version 8.0dev_s227 gives the energies, Wannier90 the function, pydefect the images' term and our DFT code the bands. Our own scripts find the share and the function's level and spread, and take spin–orbit coupling and off-mesh edges from a simpler hybrid."}, "notes": ["Its times may leave out other runs that it had begun."], "structure": {"cell": {"a": 6.481, "c": 12.74}, "sites": [["Ag", "4a", 0, 0, 0], ["In", "4b", 0, 0, 0.5], ["Te", "8d", 0.2459, 0.25, 0.125]], "relaxed_in": "r²SCAN+rVV10", "starting_structure": "a measured one from the Crystallography Open Database"}, "notes_on_the_results": {"notes": ["The permittivity in r²SCAN didn't converge, so there is no share of exact exchange to take from it. Its last run gave 9.8 on average, which can't be trusted."]}, "run_times": {"this_calculation": ["Our DFT code, r²SCAN DFPT permittivity and Born charges with their ground state, 2 runs (8 atoms): 5.5 min (147 k-points, 320-point k-mesh for the field's response in a reduced basis) and 19 min (600 k-points, 1,920-point k-mesh for the field's response in a reduced basis) on 16 vCPUs (Intel Xeon)."]}}